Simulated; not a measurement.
{"formula": "MnTa6C3S6", "space_group": "C2/m", "property": "magnetic moments under pressure", "method": {"name": "r²SCAN, from cells of slightly less and more volume with the shape and atoms relaxed, at 0 K", "program": "dft", "known_error": "In our tests of r²SCAN on three strongly magnetic metals, the net moment's fall with pressure was within 12% of the measured one in two of them, but three times too small in YFe₂, and in 29 crystals whose d ln m/d ln V was 1 or more, another meta-GGA found no magnetic order in half, and typically differed by a factor of two in the rest."}, "notes": ["The values leave out spin–orbit coupling.", "The remaining notes are on the crystal's structure and ground state.", "r²SCAN can give a metal moments that are too large, or that the real one lacks, and can choose the wrong order."], "structure": {"cell": {"a": 5.746, "b": 9.956, "c": 9.005, "beta": 102.25}, "sites": [["Mn", "2a", 0, 0, 0], ["Ta", "4i", 0.1241, 0, 0.373], ["Ta", "8j", 0.1237, 0.3334, 0.3705], ["C", "2d", 0, 0.5, 0.5], ["C", "4h", 0, 0.1679, 0.5], ["S", "4i", 0.2738, 0, 0.8152], ["S", "8j", 0.2296, 0.1677, 0.1854]], "relaxed_in": "r²SCAN", "starting_structure": "a calculated one from the Materials Project"}, "values": {"log_moment_slope_with_log_volume": 0.17, "hydrostatic_bulk_modulus_GPa": 98.1}, "ground_state": {"method": "r²SCAN", "program": "dft", "energy_above_hull_meV_per_atom": 0, "magnetic_order": "antiferromagnetic"}, "notes_on_the_results": {"notes": ["With 2% less and more volume (steps of 0.02 in ln V), and the shape and atoms relaxed, in the same magnetic order, the pressure changes by +2.07 and −1.86 GPa, which is a bulk modulus of 98.1 GPa. Each 1% of volume changes a by 0.20%, b by 0.20% and c by 0.58%, and the angles too.", "The integral of the spin density's size, which is 0.31 μB per atom, changes by −0.39% when squeezed and by +0.31% when stretched, so d ln m/d ln V is 0.17."]}, "run_times": {"this_property": ["r²SCAN relaxation in a fixed cell, 7 runs (32 atoms, 175 k-points, spin-polarised): from 56 s (2 steps) to 2.5 min (6 steps) on 16 vCPUs (AMD EPYC), summing to 11 min."]}}